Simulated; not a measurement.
{"formula": "ZrNi", "space_group": "Cmcm", "property": "the elastic constants, and the bulk, shear and Young's moduli, in a hybrid", "method": {"name": "small strains in a hybrid, starting from the crystal as relaxed in r²SCANh", "program": "dft", "run_in": "r²SCANh", "as_run": ["The DFT code strained the relaxed crystal in r²SCANh. Its stresses are corrected for a coarse k-mesh by runs of r²SCAN. r²SCAN has next to no gap there, so that correction is rough. With unscreened exchange a metal's shear constants may be further off."], "in_general": "The crystal is strained slightly along each independent direction, in the hybrid that relaxed it and its own magnetic order. Each cell's atoms are relaxed on a coarse k-mesh, and r²SCAN's change of stress on a fine one corrects for that, except in a magnetic or correlated insulator, or where a strain nearly closes r²SCAN's gap. The moduli are Hill's means at 0 K. The DFT code relaxes the crystal and each strained cell's atoms, and gives the stresses. Our own scripts combine them and fit the constants.", "caveats": ["Those differ slightly, which adds to the error of any difference between the runs, and can by itself fail a check."]}, "caution": "Some of these results are doubtful; see the notes after them.", "structure": {"cell": {"a": 3.233, "b": 10.047, "c": 4.049}, "sites": [["Zr", "4c", 0, 0.1375, 0.25], ["Ni", "4c", 0, 0.4168, 0.25]], "relaxed_in": "r²SCANh", "starting_structure": "a measured one from the Crystallography Open Database"}, "values": {"bulk_modulus_in_GPa": 150, "shear_modulus_in_GPa": 39, "Young's_modulus_in_GPa": 108}, "notes_on_the_results": {"notes": ["The DFT code strained the relaxed crystal in r²SCANh. Its stresses are corrected for a coarse k-mesh by runs of r²SCAN. r²SCAN has next to no gap there, so that correction is rough. With unscreened exchange a metal's shear constants may be further off.", "Elastic constants in GPa (atoms relaxed under strains of about 2%, x along a and y in the plane of a and b): C₁₁ = 208, C₁₂ = 100, C₁₃ = 132, C₂₂ = 216, C₂₃ = 125, C₃₃ = 221, C₄₄ = 102, C₅₅ = 72.7, C₆₆ = 6.6.", "A polycrystal, by Hill's mean: bulk modulus 150 GPa, shear modulus 39.2 GPa, Young's modulus 108 GPa, Poisson's ratio 0.38. The crystal is so anisotropic that the mean is only a rough guide, since Reuss's and Voigt's bounds put the shear modulus between 23.0 and 55.4 GPa.", "With 576 k-points on the coarse mesh in place of 384, the bulk and shear moduli are 150 and 39.1 GPa, and single strains' stiffnesses move by up to 7%.", "Held at the hybrid's lattice and not its own, and with its atoms relaxed, r²SCAN gives a bulk modulus of 150 GPa and a shear modulus of 39.9 GPa."], "on_the_method": {"caveats": ["With 576 k-points on the coarse mesh in place of 384, the bulk and shear moduli are 150 and 39.1 GPa, and single strains' stiffnesses move by up to 7%."]}}, "run_times": {"this_calculation": ["r²SCAN relaxation in a fixed cell for the elastic constants, 7 runs (4 atoms, 9,522 k-points): from 1.8 min (4 steps) to 3.5 min (5 steps) on 16 vCPUs, summing to 17 min.", "r²SCANh relaxation in a fixed cell for the elastic constants, 6 runs (4 atoms, 384 k-points): from 2.8 min (4 steps) to 7.2 min (5 steps) on 16 vCPUs, summing to 30 min.", "r²SCAN single point for the elastic constants, 12 runs (4 atoms): from 6 s (384 k-points) to 11 s (576 k-points) on 4 vCPUs, summing to 1.7 min.", "r²SCAN single point for the elastic constants, 6 runs (4 atoms, 9,522 k-points): 44 to 56 s each on 16 vCPUs (Intel Xeon), summing to 4.8 min.", "r²SCANh single point for the elastic constants, 6 runs (4 atoms, 576 k-points): 81 s to 2.2 min each on 16 vCPUs, summing to 11 min.", "Together these used 17 vCPU-hours."]}}